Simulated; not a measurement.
{"formula": "C10H14N2O4S", "space_group": "P-1", "property": "relaxed structure and formation energy", "method": {"name": "r²SCAN+rVV10", "program": "dft", "known_error": "On molecular and organic crystals with hydrogen in our tests, none with a Hubbard U, it put 14 formation energies 0.1 eV per atom below their measured enthalpies, and made volumes 5% too small, on average. Its competing phases and elements may have used any of our builds. Put on one zero, their energies agreed within 0.13 meV per atom in nine of ten, but about one magnetic run in fifty ended in another state."}, "notes": ["The hull is built from a list of measured and predicted phases of these elements, in the same method. Most of those were relaxed by a learned potential and then loosely by DFT, which in a few left the potential's cell as it was.", "The formation energy leaves out zero-point energy, which matters with so much hydrogen, and in our tests those of compounds rich in N–H bonds lay 0.06 to 0.19 eV per atom below their measured enthalpies.", "The cohesive energy is relative to free atoms, and not to free molecules.", "An organic compound can lie far above the hull and still keep, since its bonds change only over high barriers.", "The groups are judged by their atoms' distances, and leave out bonds to metals.", "A label such as C1 counts that element's sites, in the structure's order.", "The formation energy is relative to graphite, H₂ molecules, O₂ molecules, N₂ molecules and orthorhombic S₈.", "Our list of phases has no other structure of this formula, so none was compared.", "In a crystal of molecules, the gap in r²SCAN+rVV10 was typically 35 to 45% narrower than by G₀W₀ in our tests."], "structure": {"cell": {"a": 6.759, "b": 9.152, "c": 10.429, "alpha": 71.15, "beta": 77.8, "gamma": 78.07}, "sites": [["C", "2i", 0.0134, 0.3495, 0.294], ["C", "2i", 0.0145, 0.6659, 0.3111], ["C", "2i", 0.1663, 0.8669, 0.6546], ["C", "2i", 0.2057, 0.5532, 0.2832], ["C", "2i", 0.2198, 0.193, 0.0157], ["C", "2i", 0.2932, 0.5888, 0.132], ["C", "2i", 0.3515, 0.0506, 0.6254], ["C", "2i", 0.3646, 0.5503, 0.3675], ["C", "2i", 0.4358, 0.9392, 0.7308], ["C", "2i", 0.4057, 0.0517, 0.1983], ["H", "2i", 0.045, 0.3628, 0.5794], ["H", "2i", 0.0636, 0.1345, 0.4475], ["H", "2i", 0.1049, 0.334, 0.7446], ["H", "2i", 0.0568, 0.7826, 0.2786], ["H", "2i", 0.085, 0.1416, 0.0753], ["H", "2i", 0.1836, 0.5829, 0.0716], ["H", "2i", 0.1784, 0.3157, 0.9626], ["H", "2i", 0.2972, 0.1286, 0.9429], ["H", "2i", 0.3021, 0.5196, 0.4766], ["H", "2i", 0.332, 0.7069, 0.0971], ["H", "2i", 0.4327, 0.5084, 0.115], ["H", "2i", 0.397, 0.1649, 0.5758], ["H", "2i", 0.4087, 0.6663, 0.3365], ["H", "2i", 0.5, 0.4662, 0.3506], ["O", "2i", 0.0828, 0.5712, 0.7978], ["O", "2i", 0.1593, 0.389, 0.3378], ["O", "2i", 0.3273, 0.9366, 0.2181], ["O", "2i", 0.3586, 0.1892, 0.1043], ["N", "2i", 0.0208, 0.8001, 0.631], ["N", "2i", 0.2003, 0.0101, 0.5821], ["S", "2i", 0.3194, 0.7734, 0.7793]], "relaxed_in": "r²SCAN+rVV10", "before_relaxation": {"source": "a measured one from the Crystallography Open Database", "space_group": "P-1", "cell": {"a": 7.07, "b": 9.258, "c": 10.708, "alpha": 70.1, "beta": 79.67, "gamma": 79.08}, "sites": [["C", "2i", 0.0051, 0.3506, 0.2955], ["C", "2i", 0.0294, 0.6645, 0.3053], ["C", "2i", 0.1664, 0.8678, 0.6549], ["C", "2i", 0.2028, 0.5472, 0.2838], ["C", "2i", 0.2344, 0.1767, 0.0248], ["C", "2i", 0.2827, 0.5785, 0.1376], ["C", "2i", 0.3422, 0.0503, 0.6244], ["C", "2i", 0.3586, 0.5373, 0.3676], ["C", "2i", 0.4211, 0.9438, 0.7294], ["C", "2i", 0.422, 0.0438, 0.2035], ["H", "2i", 0.0241, 0.3657, 0.6021], ["H", "2i", 0.0454, 0.1489, 0.4302], ["H", "2i", 0.0673, 0.3313, 0.7489], ["H", "2i", 0.0699, 0.7649, 0.2803], ["H", "2i", 0.1134, 0.1594, 0.081], ["H", "2i", 0.1806, 0.5835, 0.0874], ["H", "2i", 0.2185, 0.2761, 0.957], ["H", "2i", 0.2742, 0.0971, 0.9832], ["H", "2i", 0.3035, 0.517, 0.4596], ["H", "2i", 0.3338, 0.6754, 0.1046], ["H", "2i", 0.3842, 0.4965, 0.1282], ["H", "2i", 0.3845, 0.1467, 0.5835], ["H", "2i", 0.4107, 0.6337, 0.3367], ["H", "2i", 0.4604, 0.4549, 0.3597], ["O", "2i", 0.0857, 0.5693, 0.7948], ["O", "2i", 0.1471, 0.3875, 0.3402], ["O", "2i", 0.3413, 0.9333, 0.2326], ["O", "2i", 0.3806, 0.1732, 0.1049], ["N", "2i", 0.0259, 0.7987, 0.632], ["N", "2i", 0.1959, 0.0086, 0.5809], ["S", "2i", 0.3107, 0.7784, 0.7804]]}}, "values": {"formation_energy_eV_per_atom": -0.34, "energy_above_hull_meV_per_atom": 182, "cohesive_energy_eV_per_atom": 4.66, "band_gap_eV": 3.33, "gap_is_direct": false, "least_direct_gap_eV": 3.35, "density_g_per_cm3": 1.45, "volume_Å3_per_atom": 9.52, "magnetic_order": "none", "covalent_groups_of_non_metals_per_formula_unit": {"C10H14N2O4S": 1}, "dimensions_of_bonding": 0, "is_polar": false, "nearest_neighbours_Å": {"H–N": 1.05, "C–H": 1.08, "C–O": 1.22, "C–N": 1.32, "C–C": 1.37, "C–S": 1.73}, "neighbours": {"C1": "2 O at 1.22 and 1.33 Å and 1 N at 1.38 Å", "C2, C6 and C8": "3 H at 1.09 Å and 1 C at 1.52 Å", "C3": "2 N at 1.32 and 1.36 Å (122° apart) and 1 S at 1.73 Å", "C4": "1 O at 1.50 Å and 3 C at 1.52 Å", "C5": "3 H at 1.09 Å and 1 O at 1.44 Å", "C7": "1 H at 1.08 Å, 1 N at 1.36 Å and 1 C at 1.37 Å (N–C–C 116°)", "C9": "2 C at 1.37 and 1.45 Å (129° apart) and 1 S at 1.73 Å", "C10": "2 O at 1.22 and 1.35 Å and 1 C at 1.45 Å", "H1, H3, H4, H5, H6, H7, H8, H9, H10, H11, H12, H13 and H14": "1 C at 1.08 to 1.09 Å", "H2": "1 N at 1.05 Å, facing 1 N at 1.79 Å (N–H···N 176°)", "O1 and O3": "1 C at 1.22 Å", "O2": "2 C at 1.33 and 1.50 Å (120° apart)", "O4": "2 C at 1.35 and 1.44 Å (117° apart)", "N1": "1 H at 1.05 Å and 2 C at 1.36 and 1.38 Å (C–N–C 122°)", "N2": "2 C at 1.32 and 1.36 Å (111° apart)", "S": "2 C at 1.73 Å (89° apart)"}, "lowest_mixture_of_other_formulas": [{"formula": "C", "share_of_atoms": 0.312}, {"formula": "H2O", "space_group": "R-3", "share_of_atoms": 0.258, "formation_energy_eV_per_atom": -1.067, "structure_is_from": "the Materials Project"}, {"formula": "(NH4)2S", "space_group": "Fm-3m", "share_of_atoms": 0.207, "formation_energy_eV_per_atom": -0.377, "structure_is_from": "OQMD"}, {"formula": "(NH4)2CO3·H2O", "space_group": "Pnma", "share_of_atoms": 0.183, "formation_energy_eV_per_atom": -0.855, "structure_is_from": "OQMD"}, {"formula": "(NH4)2S5", "space_group": "P2_1/c", "share_of_atoms": 0.04, "formation_energy_eV_per_atom": -0.3, "structure_is_from": "the Materials Project"}], "energy_above_that_mixture_meV_per_atom": 182}, "measured": ["Measured at an unlisted temperature: a = 7.070 Å, b = 9.258 Å, c = 10.708 Å, α = 70.10°, β = 79.67° and γ = 79.08° (An et al., Acta Crystallographica E, 2010; COD 2227167). The relaxed volume is 8.1% smaller. In the measured cell, the relaxed fractional coordinates put every atom but H within 0.20 Å of its measured place, and every H within 0.46 Å. A measured place of H is often rough, above all where it was found with X-rays, which hardly see H and put it too near the atom that it is bonded to. One C atom's 2 nearest O in the measured crystal lie at a mean of 1.26 Å, and in the relaxed one the same atoms lie at a mean of 1.28 Å. Either the calculation or the measurement may be at fault, since published coordinates are often much less sure than the cell."], "notes_on_the_results": {"notes": ["DFT reaches this structure both by itself and after a learned potential has taken the relaxation's first steps. No distortion of lower symmetry was looked for, except any that an order of spins or orbitals brings, so the crystal may be unstable against one.", "Its volume ends 8% smaller than in the measured structure from which it began. The calculation leaves out thermal and zero-point expansion.", "The strongest bonds, judged by their lengths, form separate C₁₀H₁₄O₄N₂S groups, and the shortest contact between those is H–N at 1.79 Å. Between atoms other than H it is N–N at 2.83 Å.", "No moments survive from a start with parallel spins.", "The band gap is indirect, from a point near k = (−0.23, 0.33, 0.39) to the zone-boundary point k = (0, 0.5, 0). The least direct gap lies at the zone-boundary point k = (0, 0.5, 0). Here k is in the reciprocal axes of the conventional cell."]}, "run_times": {"relaxation_and_ground_state": ["The learned potential PET-MAD, first guess at the structure, which DFT may not use (62 atoms): 36 s on 4 vCPUs (AMD EPYC).", "r²SCAN+rVV10 single point, 2 runs (62 atoms, 18 k-points, spin-polarised): 22 to 30 s each on 16 vCPUs (Intel Xeon).", "r²SCAN+rVV10 relaxation, 5 runs (62 atoms): from 11 s (12 k-points, 2 steps) to 43 s (18 k-points, 16 steps) on 16 vCPUs, summing to 2.0 min.", "r²SCAN+rVV10 single point with band energies, 2 runs (62 atoms, 18 k-points): 10 s (bands at 22 k-points) and 14 s (bands at 78 k-points) on 16 vCPUs (AMD EPYC).", "Together these used 55 vCPU-minutes."]}}